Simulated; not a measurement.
{"formula": "AgMgAsO4", "space_group": "I-4", "property": "point defect", "of": {"defect": "Li on Mg's site"}, "method": {"name": "HSE06 supercell at one k-point, with the atoms held where r²SCAN left them after a search in PBEsol, and corrected for its size", "program": "VASP 6.6.1, with our DFT code for the band gap and the permittivities, and pydefect 0.10.1 for the correction", "known_error": "Only two deep acceptors' levels were checked, which were 0.06 and 0.13 eV deeper than measured; it binds localised holes less deeply than our study in r²SCAN, by up to 2 eV in the widest gaps."}, "notes": ["Charges from +1 to −1 were calculated, in a supercell of 56 atoms whose images lie 10.5 Å apart. There, at one mean-value k-point, away from Γ, VASP relaxed ten defect structures with PBEsol, and then, with r²SCAN, the best at each charge that the defect held. A relaxation stops, often at its first step in the second functional, once it is predicted to gain under 4 meV more in the first or 8 meV in the second, and that gain is counted. One that runs out of steps may have up to 50 meV left. The size correction (after Kumagai and Oba) uses a static permittivity of 5.5 to 7.8 by axis.", "Only the nearest neighbours are listed, so longer bonds may be left out.", "The remaining notes are on the crystal's structure and ground state.", "r²SCAN puts Cu's and Ag's filled d levels too high, so such a compound's gap is typically 0.8 to 1.5 eV too narrow, and can close."], "caution": "Some of these results are doubtful; see the notes after them.", "values": {"host_band_gap_eV": 3.52, "stable_charges": [0, -1], "further_charges_may_be_stable": true, "transition_levels": [{"charges": "0/-1", "above_valence_band_eV": 0.66, "below_conduction_band_eV": 2.86}]}, "structure": {"cell": {"a": 5.25, "c": 7.857}, "sites": [["Ag", "2a", 0, 0, 0], ["Mg", "2b", 0, 0, 0.5], ["As", "2c", 0, 0.5, 0.25], ["O", "8g", 0.1494, 0.2806, 0.3713]], "relaxed_in": "r²SCAN", "starting_structure": "a calculated one from the Alexandria database"}, "ground_state": {"method": "r²SCAN", "program": "our DFT code", "energy_above_hull_meV_per_atom": 55, "magnetic_order": "none"}, "notes_on_the_results": {"notes": ["VASP then ran HSE06 on two of the defect's structures and on the perfect cell, with the atoms held. Those are the states that were stable in r²SCAN or might become so, and the hybrid hasn't tested any other charge. The valence-band top is the perfect cell's highest level, moved by r²SCAN's step from its k-point to the true top, and the gap of 3.5 eV is HSE06's by our DFT code.", "As the Fermi level rises through the gap, the defect's charge goes from 0 to −1. (0/−1) lies 0.66 eV above the valence-band top and 2.86 eV below the conduction-band bottom. No positive state was found to be stable in the gap (but no starting structure put a second hole into the first one's distortion).", "Counting from the valence-band top, the study from r²SCAN's energies, in the same gap, has (0/−1) at 1.58 eV. That study's energy at a charge of 0 isn't plain r²SCAN's, whose self-interaction tends to spread a carrier. The trapped hole's energy is taken from its orbital, as calculated in the same structure without that carrier.", "At a charge of −1, it has 4 O at 1.95 Å, where Mg had 4 O at 1.95 Å. At a charge of 0, with one unpaired electron and 51% of the atoms' spin on one Ag, it has 4 O at 1.91 to 2.09 Å, where Mg had 4 O at 1.95 Å.", "With self-interaction taken out, the study in r²SCAN traps a hole 1.58 eV from the valence-band top, at a charge of 0. Methods can differ by half an eV or more on such a carrier, even on one structure.", "HSE06 often makes so wide a gap too narrow, by a few tenths of an eV or, in the widest, by over 2 eV, so levels may lie further from one edge or both than is given, and one just inside the true gap may be missed."]}, "run_times": {"this_property": ["Our DFT code, r²SCAN single point (7 atoms, 72 k-points): 6 s on 4 vCPUs (AMD EPYC).", "Our DFT code, HSE06 single point with band energies (7 atoms, 5×5×5 k-mesh, bands at 1 k-point): 24 s on 16 vCPUs (AMD EPYC).", "Our DFT code, r²SCAN single point with band energies (7 atoms, 6×6×6 k-mesh, bands at 4 k-points): 8 s on 4 vCPUs (AMD EPYC).", "Our DFT code, r²SCAN DFPT Γ-point phonons, permittivity and Born charges with their ground state (7 atoms, 5×5×5 k-mesh, further k-points of its own for the field's response): 15 s on 16 vCPUs (AMD EPYC).", "pydefect, finite-size charge corrections, 14 runs: 2 s each on 4 vCPUs, summing to 28 s.", "Its runs, timed or not, include those on the perfect crystal, and the semilocal search for the defect's structures."]}}